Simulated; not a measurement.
{"step": "CH3OH* → CH2OH* + H*", "covered_by": "hfac*, 2 in the cell, or 1.3 a nm²", "abbreviations": {"hfac": "hexafluoroacetylacetonate, C5HO2F6"}, "face": "Rh(111)", "about": "Part of a network of reactions for the thermal atomic layer deposition of Rh on itself. The slab was cut from the crystal at rev-vdW-DF2's lattice (a = 3.811 Å), and is 6.6 Å thick, with its lowest 50% of atoms held. In rev-vdW-DF2's tests of this slab with Cl, CO and an adatom, a finer k-mesh than the energies' moved an energy of adsorption by up to 0.01 eV (0.6%), a wider cell (where the site was the same) by 0.04 eV (2.1%), and more held layers by 0.06 eV (3.0%), where the percentages are of those energies' mean size. The clean slab has no moment in rev-vdW-DF2, but r²SCAN+rVV10 has a magnetic state that is 3 meV an atom lower, which isn't used.", "method": "Plane-wave PAW DFT in our DFT code. rev-vdW-DF2 made the structures and vibrations, from starts that learned potentials proposed, and r²SCAN+rVV10, optB88-vdW and RPBE are single points on those structures. optB88-vdW is close kin to rev-vdW-DF2, so their agreement shows little. RPBE has no dispersion, so it binds large fragments too weakly, to the slab and to each other. A star marks what is adsorbed. Energies are electronic, with no zero-point energy unless they say so. PET-MAD ran with D3 dispersion. The slab is Rh100, with its lowest 50 atoms held, in a cell of 1.57 nm² by 25 Å, with a dipole correction. Its k-mesh is 2×2 shifted for structures and 3×3 for energies, which are extrapolated from a Gaussian smearing of 0.2 eV. Each energy had a search for lower electronic states. rev-vdW-DF2's also tested for a magnet, and the other methods have spin only where it found one. In a bond or a structure the slab's atoms are marked (s) and the layer's (l), and z is from the slab's highest atom under the layer alone. Atoms count as bonded within 1.22 times the sum of their covalent radii plus 0.1 Å, and hollows of different stacking aren't told apart. Wavenumbers are with the slab held still, so by the reduced mass the stretch of a bond to one of its atoms is too low, by up to about half where that atom is much the lighter. The layer is held still too, so the stretch of a heavy atom's bond to one of its light atoms can be several times too low. The layer's copies are spectators, and whatever the equation names is added to them. Every structure has that same count, which stay whole on the slab but are arranged anew, and its energy is taken against the layer alone, as its own search arranged it, which needn't be the lowest way. What is added can squeeze the spectators into the rest of a small cell, which can cost more than on a wide face at this coverage. Only a metal atom that is added, bare or in a complex, may bond to spectators, and not if one of its ligands is their like. Any other bond to one counts as another species, and so as another step. Whether such a layer would form, or last at a process's temperature, isn't tested here. Each reactant and product is at its lowest found, in a cell of its own with the whole layer.", "the_layer_alone_in_rev-vdW-DF2": {"copies_by_their_bonds": {"C to 1 Rh (×3); O to 1 Rh; O to 2 Rh": 2}}, "search": "The learned potential PET-MAD began 18 scans and 40 guesses with the bonds half made, tried tops in 64 further arrangements of the spectators, and refined the lowest. DFT tried 3 of its lowest paths, and a lower one may exist. Moves between sites, of the spectators too, are taken to be faster than the step.", "known_errors": ["Against 15 barriers of small molecules on Ru, Rh, Ir and NiAl, derived from measurements (three are those of functionals that match molecular beams, one of them RPBE), the mean absolute error was 0.41 eV (46% of the mean size) in rev-vdW-DF2, 0.50 (55%) in r²SCAN+rVV10, 0.35 (39%) in optB88-vdW and 0.16 (18%) in RPBE. On average rev-vdW-DF2 put the 7 from the gas 0.56 eV (77%) too low, the 5 splittings on the surface 0.29 eV (31%) too low and the 3 recombinations 0.28 eV (22%) too high. In rev-vdW-DF2, 29 differences between them of over 0.2 eV (0.87 on average) were 58% off, and 86% had the right sign. So rev-vdW-DF2 missed our pass mark (0.2 eV and 25%, with differences under 50% off and 85% right in sign). RPBE met it. Trends between faces are barely tested. No measured case had a halogen, a precursor or a large ligand, or was on Mo or a silicide.", "That check is of clean faces. Among spectators only two values were checked, water's binding among O on Ru and CO's barrier to burning among O on Rh (with 0.44 of a layer, against the measured 0.5), and the mean absolute error was 0.18 eV (20% of the mean size) in rev-vdW-DF2, 0.33 (37%) in r²SCAN+rVV10, 0.18 (21%) in optB88-vdW and 0.27 (30%) in RPBE. These are too few for a pass.", "A lower arrangement may exist. A fragment that is no step's reactant has seldom had such a start.", "Of 161 random states and tops on covered faces, a search twice as long from another seed found one lower by over 0.1 eV for 29 (18%), by 1.12 eV at most, and only a higher one for 25. It found one for 1 of the 2 that had none.", "In 14 random cases with no spin in the narrower cells, VASP's r²SCAN+rVV10 gave the saddles' heights over their two ends within 0.008 eV of this program's on average (1.0% of their mean size), and 0.04 eV at worst."], "outcome": "The top is a saddle that was converged on DFT's forces, with a negative curvature along its mode. DFT relaxations from its two sides gave the structures before and after it. Those could stop at 0.05 eV/Å, so either may be a shelf and no true minimum.", "top_above_the_reactants_eV": {"covered": {"rev-vdW-DF2": 0.78, "r²SCAN+rVV10": 0.76, "optB88-vdW": 0.89, "RPBE": 0.96, "range": "0.20 eV, 24% of their mean size (0.13 eV without RPBE)"}, "clean": {"rev-vdW-DF2": 0.68, "r²SCAN+rVV10": 0.65, "optB88-vdW": 0.79, "RPBE": 0.89}}, "top_above_the_free_molecule_eV": {"covered": {"rev-vdW-DF2": -0.38, "r²SCAN+rVV10": -0.58, "optB88-vdW": -0.35, "RPBE": 0.61, "range": "1.19 eV, 248% of their mean size (0.23 eV without RPBE)", "signs": "differ, but only by RPBE's"}, "clean": {"rev-vdW-DF2": 0.02, "r²SCAN+rVV10": -0.18, "optB88-vdW": 0.1, "RPBE": 0.86}}, "top_above_the_products_eV": {"covered": {"rev-vdW-DF2": 0.73, "r²SCAN+rVV10": 0.79, "optB88-vdW": 0.75, "RPBE": 0.71, "range": "0.08 eV, 11% of their mean size (0.06 eV without RPBE)"}, "clean": {"rev-vdW-DF2": 0.81, "r²SCAN+rVV10": 0.86, "optB88-vdW": 0.83, "RPBE": 0.78}}, "reaction_energy_eV": {"covered": {"rev-vdW-DF2": 0.04, "r²SCAN+rVV10": -0.03, "optB88-vdW": 0.13, "RPBE": 0.24, "range": "0.27 eV, 245% of their mean size (0.16 eV without RPBE)", "signs": "too near zero to tell"}, "clean": {"rev-vdW-DF2": -0.13, "r²SCAN+rVV10": -0.22, "optB88-vdW": -0.04, "RPBE": 0.12}}, "rise_of_the_top_from_the_clean_face_eV": {"rev-vdW-DF2": -0.4, "r²SCAN+rVV10": -0.4, "optB88-vdW": -0.44, "RPBE": -0.25, "range": "0.19 eV, 51% of their mean size (0.04 eV without RPBE)", "signs": "agree"}, "rates": {"about": "By transition-state theory, at kT/h over the highest in free energy of the top and the two sides, with no tunnelling, diffusion or count of equivalent paths. Where two fragments meet, a constant is per site, and is to be multiplied by both coverages. The adsorbate's atoms vibrate harmonically on a rigid slab, with imaginary modes and those under 50 cm⁻¹ raised to that, which understates the entropy of what is loosely bound. They leave out the layer's own vibrations and the entropy of its arrangements.", "°C": [200, 300, 400], "forward": {"rev-vdW-DF2_zero_point_change_to_the_top_eV": -0.17, "rev-vdW-DF2_prefactor_over_the_top_at_300_°C_per_s": "2.6e+12", "log10_rate_constant_per_s": {"rev-vdW-DF2": [5.8, 7.0, 7.9], "r²SCAN+rVV10": [6.0, 7.2, 8.0], "optB88-vdW": [4.7, 6.1, 7.1], "RPBE": [3.9, 5.5, 6.5], "range": [2.1, 1.7, 1.5], "range_without_RPBE": [1.3, 1.1, 0.9]}}, "backward": {"rev-vdW-DF2_zero_point_change_to_the_top_eV": -0.02, "rev-vdW-DF2_prefactor_over_the_top_at_300_°C_per_s": "1.6e+13", "log10_rate_constant_per_s": {"rev-vdW-DF2": [5.5, 6.9, 7.9], "r²SCAN+rVV10": [4.9, 6.4, 7.5], "optB88-vdW": [5.3, 6.7, 7.8], "RPBE": [5.7, 7.1, 8.0], "range": [0.8, 0.7, 0.5], "range_without_RPBE": [0.6, 0.5, 0.4]}}, "from_the_gas": {"about": "Of an ideal gas that is trapped at every collision, and then either leaves or takes this step, on 15 sites a nm². It assumes a free way to where the path begins, which may be a ready hole in the layer, so the real chance may be orders of magnitude lower.", "collisions_per_site_and_s_at_10_Pa": [14000.0, 13000.0, 12000.0], "log10_chance_per_collision_if_the_way_in_is_free": {"rev-vdW-DF2": [-0.1, -0.5, -0.9], "r²SCAN+rVV10": [0.0, 0.0, -0.1], "optB88-vdW": [-0.3, -0.7, -1.1], "RPBE": [-10.1, -9.0, -8.2], "range": [10.1, 9.0, 8.1], "range_without_RPBE": [0.3, 0.7, 1.0]}}}, "in_rev-vdW-DF2": {"apart": {"CH3OH*": "O to 1 Rh", "CH2OH*": "C to 1 Rh; O to 1 Rh", "H*": "H to 3 Rh"}, "along_the_path": {"before": {"eV_against_the_top_on_the_structures_mesh": -0.69, "parting_C1–H3_Å": 1.1, "bonded": "O to 1 Rh"}, "top": {"eV_against_the_top_on_the_structures_mesh": 0.0, "parting_C1–H3_Å": 1.52, "bonded": "C to 1 Rh; H to 1 Rh; O to 1 Rh"}, "after": {"eV_against_the_top_on_the_structures_mesh": -0.57, "parting_C1–H3_Å": 2.43, "bonded": "C to 1 Rh; H to 3 Rh; O to 1 Rh"}}, "at_the_top": {"bonds_to_the_slab_Å": {"C1–Rh(s)": [2.25], "H3–Rh(s)": [1.64], "O5–Rh(s)": [2.25]}, "own_bonds_Å": {"C1–H2": 1.1, "C1–H4": 1.1, "C1–O5": 1.42, "O5–H6": 1.0}, "bader_charge_e": 0.12, "bader_charges_e": {"C1": 0.36, "H2": 0.08, "H3": 0.03, "H4": 0.09, "O5": -1.04, "H6": 0.61}, "work_function_eV": {"the_layer_alone": 5.93, "with_it": 5.64}, "wavenumbers_cm-1": "906i 128 149 207 252 349 499 738 834 949 1103 1180 1361 1395 1818 2953 3031 3181", "to_the_nearest_spectators_Å": ["H6–O(l) 1.74", "C1–F(l) 3.26"], "structure_Å": "C1 0.00 0.00 2.04; H2 0.39 -0.64 2.85; H3 0.70 -1.02 1.16; H4 0.31 1.04 2.21; O5 -1.42 -0.08 1.97; H6 -1.70 -1.02 2.16; Rh(s) 0.68 0.02 -0.11; Rh(s) -1.99 0.08 -0.20; O(l) -2.11 -2.58 1.51; F(l) 3.20 0.10 2.61"}}, "notes": ["Some of the clean face's values are from a cell of another width."], "doubts": ["The barrier to getting through the layer from the gas has no estimate here, and may be what limits this step."], "run_times": ["a search for a fragment's layers with the learned potential PET-MAD (184 atoms): 4,902 s on 16 vCPUs (AMD EPYC).", "anneals by molecular dynamics, and relaxations with a learned potential, and not DFT (128 atoms): 99 s on one shared H100.", "relaxations with a learned potential, and not DFT (128 atoms): 2 s on one shared H100.", "rev-vdW-DF2 relaxation of a slab in our DFT code, 4 runs (128 atoms): 282 to 428 s each on 16 vCPUs (AMD EPYC).", "rev-vdW-DF2 single point on a slab in our DFT code, with a search for lower electronic states, 4 runs (128 to 134 atoms): 104 to 2,424 s each on 16 vCPUs (AMD EPYC, Intel Xeon).", "a search for a fragment's poses with the learned potential PET-MAD (106 atoms): 303 s on 16 vCPUs (AMD EPYC).", "a search for a step's saddles with the learned potential PET-MAD, 2 runs (106 to 134 atoms): 852 to 1,828 s each on 16 vCPUs (Intel Xeon).", "a search for a fragment's poses among spectators with the learned potential PET-MAD (134 atoms): 892 s on 16 vCPUs (Intel Xeon).", "rev-vdW-DF2 search for a saddle and its ends in our DFT code, with the learned potential PET-MAD choosing the steps (134 atoms): 1,725 s on 16 vCPUs (AMD EPYC).", "r²SCAN+rVV10 single point on a slab in our DFT code, with a search for lower electronic states, 2 runs (128 to 134 atoms): 414 to 762 s each on 16 vCPUs (AMD EPYC, Intel Xeon).", "optB88-vdW single point on a slab in our DFT code, with a search for lower electronic states, 2 runs (128 to 134 atoms): 548 to 599 s each on 16 vCPUs (Intel Xeon).", "RPBE single point on a slab in our DFT code, with a search for lower electronic states, 2 runs (128 to 134 atoms): 91 to 109 s each on 16 vCPUs (AMD EPYC).", "rev-vdW-DF2 force constants of an adsorbate by finite differences in our DFT code (134 atoms): 2,737 s on 16 vCPUs (Intel Xeon)."]}